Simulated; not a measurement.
{"formula": "Mg4CoSn", "space_group": "Immm", "property": "relaxed structure and formation energy", "method": {"name": "r²SCAN", "program": "dft", "known_error": "On magnetic metals in our tests, it missed measured formation enthalpies by 0.08 eV per atom and volumes by 2% on average. Its competing phases and elements may have used any of our builds. Put on one zero, their energies agreed within 0.13 meV per atom in nine of ten, but about one magnetic run in fifty ended in another state."}, "notes": ["A learned potential took the relaxation's first steps, and DFT finished it. No distortion of lower symmetry was looked for, except any that an order of spins or orbitals brings, so the crystal may be unstable against one.", "The values with spin–orbit coupling rest on a further run, with no atom moved and the spins started along c. All the others leave it out.", "The hull is built from a list of measured and predicted phases of these elements, in the same method. Most of those were relaxed by a learned potential and then loosely by DFT, which in a few left the potential's cell as it was.", "In our tests the cohesive energies of 22 transition metals missed by 0.4 eV per atom on average, and a compound carries its elements' errors in proportion.", "The states at the Fermi level are averaged over about 0.1 eV.", "A label such as Mg1 counts that element's sites, in the structure's order.", "The formation energy is relative to hcp Mg, ferromagnetic fcc Co (lower in r²SCAN than its usual form) and grey Sn.", "Our list of phases has no other structure of this formula, so none was compared.", "r²SCAN puts the magnetic metals Cr, Fe and Co too low in energy beside many of their compounds, so one that has been made can seem unstable, most of all where that element is among its competing phases. In our tests, the formation energies of CoSb, Co₂P, Zr₂Co, HfCo₂, FeGe, FeSi and Cr₃Si lay about 0.1 to 0.2 eV per atom above measured ones, but those of Pt's alloys with Cr or Fe (CrPt₃, FePt, FePt₃ and Fe₃Pt) lay about as far below. r²SCAN puts grey tin, the reference for Sn, about 0.1 eV per atom too far below white tin, the metal (against the real difference in Mehl et al., arXiv:2010.07168). So a metal's formation energy can be about 0.1 eV too high for each Sn atom, as our fit to measured intermetallics also finds, with a wide scatter. That changes its energy above the hull only where elemental Sn is a competing phase.", "r²SCAN can give a metal moments that are too large, or that the real one lacks, and can choose the wrong order."], "values": {"formation_energy_eV_per_atom": -0.046, "energy_above_hull_meV_per_atom": 84, "cohesive_energy_eV_per_atom": 2.52, "band_gap_eV": 0.0, "states_at_fermi_level_per_eV_per_atom": 0.19, "unenhanced_sommerfeld_coefficient_mJ_per_K2_per_mol_of_atoms": 0.45, "density_g_per_cm3": 3.7, "volume_Å3_per_atom": 20.57, "magnetic_order": "ferromagnetic", "kind_of_order_is_decided_in_this_method": true, "net_moment_μB_per_formula_unit": 1.06, "formation_energy_with_spin_orbit_eV_per_atom": -0.046, "band_gap_with_spin_orbit_eV": 0.0, "states_at_fermi_level_with_spin_orbit_per_eV_per_atom": 0.2, "dimensions_of_bonding": 3, "is_polar": false, "nearest_neighbours_Å": {"Co–Co": 2.39, "Mg–Co": 2.54, "Mg–Sn": 2.92}, "neighbours": {"Mg1": "2 Co at 2.54 Å (59° apart), 2 Sn at 2.92 Å and 7 Mg (1 at 3.01, 4 at 3.06 and 2 at 3.24 Å)", "Mg2": "2 Co at 2.68 Å (56° apart), 8 Mg (4 at 3.05, 2 at 3.24 and 2 at 3.33 Å) and 2 Sn at 3.11 Å [2 more Sn at 3.72 Å]", "Mg3": "2 Co at 2.73 Å (52° apart), 7 Mg at 3.05 to 3.53 Å and 3 Sn (1 at 3.05 and 2 at 3.25 Å)", "Co": "2 Co at 2.39 and 2.50 Å and 8 Mg (2 at 2.54, 2 at 2.68 and 4 at 2.73 Å)", "Sn": "10 Mg at 2.92 to 3.25 Å [2 more Mg at 3.72 Å]"}, "lowest_mixture_of_other_formulas": [{"formula": "Mg2Sn", "space_group": "Fm-3m", "share_of_atoms": 0.5, "formation_energy_eV_per_atom": -0.26, "structure_is_from": "the Materials Project"}, {"formula": "Mg", "share_of_atoms": 0.333}, {"formula": "Co", "share_of_atoms": 0.167}], "energy_above_that_mixture_meV_per_atom": 84}, "structure": {"cell": {"a": 4.887, "b": 7.438, "c": 13.58}, "sites": [["Mg", "4g", 0, 0.298, 0], ["Mg", "4i", 0, 0, 0.1744], ["Mg", "8l", 0, 0.2695, 0.3701], ["Co", "4e", 0.2558, 0, 0], ["Sn", "4j", 0.5, 0, 0.3159]], "relaxed_in": "r²SCAN", "before_relaxation": {"source": "a calculated one from the Alexandria database", "space_group": "Immm", "cell": {"a": 5.02, "b": 7.305, "c": 13.551}, "sites": [["Mg", "4g", 0, 0.2942, 0], ["Mg", "4i", 0, 0, 0.1704], ["Mg", "8l", 0, 0.2587, 0.3732], ["Co", "4e", 0.2738, 0, 0], ["Sn", "4j", 0.5, 0, 0.3117]]}}, "notes_on_the_results": {"notes": ["Its electrons could fill whole bands, but these overlap the next by at least 0.96 eV."]}, "run_times": {"relaxation_and_ground_state": ["The learned potential PET-OMat, first guess at the structure, which DFT may not use (12 atoms): 12 s on 4 vCPUs (AMD EPYC).", "r²SCAN single point, 2 runs (12 atoms): 16 s (48 k-points, spin-polarised) and 16 s (192 k-points, light settings) on 4 vCPUs (AMD EPYC).", "r²SCAN single point, 13 runs (spin-polarised): from 9 s (12 atoms, 192 k-points, light settings) to 35 s (24 atoms, 216 k-points) on 16 vCPUs (AMD EPYC), summing to 3.7 min.", "r²SCAN relaxation (12 atoms, 160 k-points, spin-polarised, 7 steps): 16 s on 16 vCPUs (AMD EPYC).", "r²SCAN single point (12 atoms, 192 k-points, spin-polarised, light settings): 29 s on 16 vCPUs (AMD EPYC).", "r²SCAN single point with band energies (12 atoms, 432 k-points, bands at 162 k-points, spin-polarised): 36 s on 16 vCPUs (AMD EPYC).", "r²SCAN single point with density of states (12 atoms, 96 k-points, 768-point k-mesh for the density of states, spin-polarised): 21 s on 16 vCPUs (AMD EPYC).", "r²SCAN+SOC single point with density of states (12 atoms, 96 k-points, 768-point k-mesh for the density of states): 88 s on 16 vCPUs (AMD EPYC).", "Together these used 1.9 vCPU-hours."]}}